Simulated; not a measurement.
{"formula": "Na4CrO4", "space_group": "P-1", "property": "orbital make-up of the electronic states", "method": {"name": "r²SCAN+U (U = 1 eV on Cr), with Löwdin's projections of the states", "program": "our DFT code", "known_error": "In our tests on eleven compounds of Cr to Ni, VASP's U, which acts on other orbitals than our DFT code's, gave the d states 1 to 9 points more of the valence edge, in one made the lowest empty state another band's, and moved the d states' centre up by up to 0.4 eV and the anion's p down by up to 0.6 in the five where those were compared, while another choice of orbitals often changes a share by 10 to 60% of itself."}, "notes": ["Our DFT code projects the states on free atoms' orbitals, made orthogonal by Löwdin's method, and our own script averages over energy, so counts and shares are approximate.", "A shell's centre is the mean energy of the middle 80% of its filled states, over all its element's atoms, and its marks are the means around their 10% and 90% points. Its count includes its share of the bonds, so a formally empty shell has one too.", "What a shell has below the lowest energy that is counted, as in the 2s bands of N, O and F, is left out, so its count can be short.", "Energies are from the valence-band top, and states are counted down to −12 eV. A shell may have gaps between its marks, so its centre is a mean and needn't be a level. Weight in a distant band can pull a mark far out, and the centre too.", "The U lowers the filled states of the shell that it acts on and raises the empty ones, so these figures depend on its size.", "The shares of the highest filled and the lowest empty state are means over any states that are degenerate with them. Those within 0.3 eV can differ, since a flatter band nearby can outweigh that state.", "The remaining notes are on the crystal's structure and ground state.", "In our tests on oxides, the gap in r²SCAN with a U missed measured ones by 0.5 eV on average, and was about as often too wide as too narrow.", "r²SCAN+U can choose the wrong magnetic order, or give one to a crystal that really has none."], "caution": "Some of these results are doubtful; see the notes after them.", "values": {"filled_shells": {"Cr 3d": {"electrons_per_atom": 4.0, "centre_eV": -3.68, "lower_mark_eV": -5.1, "upper_mark_eV": -0.2}, "O 2p": {"electrons_per_atom": 5.1, "centre_eV": -3.47, "lower_mark_eV": -4.7, "upper_mark_eV": -2.0}}, "shares_within_0.3_eV_of_the_valence_band_top_percent": {"Cr 3d": 48, "O 2p": 45, "the rest": 7}, "shares_within_0.3_eV_of_the_conduction_band_bottom_percent": {"Cr 3d": 36, "O 2p": 12, "the rest": 52}, "shares_of_the_highest_filled_state_percent": {"O 2p": 49, "Cr 3d": 47, "the rest": 4}, "shares_of_the_lowest_empty_state_percent": {"Cr 3d": 6, "O 2p": 5, "the rest": 89}, "other_spins_edge_below_the_valence_band_top_eV": 2.14, "other_spins_edge_above_the_conduction_band_bottom_eV": 0.11, "top_and_bottom_have_opposite_spins": false}, "structure": {"cell": {"a": 5.67, "b": 5.671, "c": 8.577, "alpha": 81.13, "beta": 71.39, "gamma": 68.27}, "sites": [["Na", "2i", 0.0203, 0.266, 0.4335], ["Na", "2i", 0.1044, 0.7333, 0.1814], ["Na", "2i", 0.2588, 0.2459, 0.0134], ["Na", "2i", 0.4483, 0.2411, 0.6025], ["Cr", "2i", 0.344, 0.7202, 0.7565], ["O", "2i", 0.1379, 0.5292, 0.8034], ["O", "2i", 0.2047, 0.9727, 0.6229], ["O", "2i", 0.3372, 0.4725, 0.3614], ["O", "2i", 0.3497, 0.8475, 0.9293]], "relaxed_in": "r²SCAN+U (U = 1 eV on Cr)", "starting_structure": "a calculated one from the Materials Project"}, "ground_state": {"method": "r²SCAN+U", "program": "our DFT code", "energy_above_hull_meV_per_atom": 0, "magnetic_order": "ferromagnetic", "kind_of_order_is_decided_in_this_method": false}, "notes_on_the_results": {"notes": ["The rest of the states lies in shells that aren't named, such as most elements' outer s, or in no orbital, as between the atoms. At the conduction-band bottom it is so large that the named shells are a poor description. Most metals' empty p shells aren't projected on, so their neighbours' counts and shares take in part of that weight.", "The remaining notes are on the crystal's structure and ground state.", "The magnetic order is undecided, since the lowest states are too close to rank with confidence.", "The gap depends on the order: in r²SCAN+U and on the same k-points, another state, with opposed spins and no net moment, has a gap that is 0.12 eV wider.", "The electrons with a U may settle in several states, and this is the lowest that a search found in this cell."]}, "run_times": {"this_property": ["Our DFT code, r²SCAN+U single point with density of states (18 atoms, 75 k-points, 847-point k-mesh for the density of states, spin-polarised): 1.8 min on 16 vCPUs (AMD EPYC)."]}}